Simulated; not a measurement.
{"formula": "CaLa2VO6", "space_group": "P2_1/c", "property": "effective masses", "method": {"name": "r²SCAN+U without spin–orbit coupling or phonons, as the bare bands' conductivity masses, averaged over each edge's carriers at 300 K", "program": "The DFT code and BoltzTraP2 26.3.1"}, "notes": ["A carrier's mass is the harmonic mean over directions.", "The distance to the next band is the least at one k-point, among the states within 0.1 eV of the edge.", "A density-of-states mass is that of one band with both spins which would hold as many carriers.", "The moments are held in their order, which a real crystal may have lost at 300 K. Another order, even of nearly the same energy, can halve or double a heavy mass.", "These masses can depend strongly on the U, and with the same U two codes differed by a quarter in one of our tests. Real carriers in such a crystal may hop as small polarons, which are left out.", "Coordinates of k are in the reciprocal axes of the conventional cell.", "The remaining notes are on the crystal's structure and ground state.", "r²SCAN+U can choose the wrong magnetic order, or give one to a crystal that really has none.", "A U can give moments to a compound with one d electron that really has none, as it does the metal SrVO₃, and VO₂, whose ions really pair."], "caution": "Some of these results are doubtful; see the notes after them.", "values": {"electron_mass_mₑ": 2.8, "electron_masses_by_direction_mₑ": {"along b": 1.9, "at 4° from a": 2.4, "at 4° from the normal to the ab plane": 7.3}, "electron_density_of_states_mass_mₑ": 1.8, "effective_density_of_conduction_states_at_300_K_per_cm3": 6e+19, "conduction_bottom_at": "Γ", "distance_to_the_next_conduction_band_of_its_spin_eV": 0.0, "distance_to_the_conduction_bottom_of_the_other_spin_eV": 0.67, "hole_mass_mₑ": 6.6, "hole_masses_by_direction_mₑ": {"along b": 4.0, "at 22° from [101]": 5.8, "at 13° from [10−1]": 31}, "hole_density_of_states_mass_mₑ": 4.7, "effective_density_of_valence_states_at_300_K_per_cm3": 2.6e+20, "valence_top_at": "zone-boundary point k = (0.5, 0, 0)", "distance_to_the_next_valence_band_of_its_spin_eV": 0.0, "distance_to_the_valence_top_of_the_other_spin_eV": 1.54}, "structure": {"cell": {"a": 5.637, "b": 5.831, "c": 9.848, "beta": 124.14}, "sites": [["Ca", "2a", 0, 0, 0], ["La", "4e", 0.2615, 0.0524, 0.7503], ["V", "2d", 0.5, 0, 0.5], ["O", "4e", 0.165, 0.0407, 0.2699], ["O", "4e", 0.2751, 0.6778, 0.0469], ["O", "4e", 0.3808, 0.2186, 0.062]], "relaxed_in": "r²SCAN+U (U = 1 eV on V)", "starting_structure": "a calculated one from the Alexandria database"}, "ground_state": {"method": "r²SCAN+U", "program": "dft", "energy_above_hull_meV_per_atom": 25, "magnetic_order": "ferromagnetic", "kind_of_order_is_decided_in_this_method": false}, "notes_on_the_results": {"notes": ["The gap of these bands, 1.14 eV, is well under HSE06's, 2.70, but HSE06 can overstate the gaps of such compounds, so either may be the nearer.", "The remaining notes are on the crystal's structure and ground state.", "The magnetic order is undecided, since the lowest states are too close to rank with confidence.", "The gap depends on the order: in r²SCAN+U and on the same k-points, another state, with opposed spins and no net moment, has a gap that is 0.20 eV wider."], "on_the_method": {"known_error": "We have no test on magnets or on bands as narrow as its holes', whose masses depend strongly on the functional and the U, and whose real carriers often hop as small polarons."}}, "run_times": {"this_property": ["r²SCAN+U single point with band energies, 5 runs (20 atoms, 160 k-points, spin-polarised): from 37 s (bands at 63 k-points) to 72 s (bands at 320 k-points) on 16 vCPUs (AMD EPYC), summing to 4.7 min.", "BoltzTraP2, band interpolation and Boltzmann transport (20 atoms, 6 bands, 411 irreducible k-points): 9 s on 4 vCPUs (Intel Xeon).", "Together these used 75 vCPU-minutes."]}}